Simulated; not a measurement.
{"conductor": "CuAl2 (θ phase)", "boundary": "(101)[010] symmetric tilt boundary", "disorientation_deg": 77, "guest": "O as an interstitial", "series": ["The resistance that guests add to the (101)[010] symmetric tilt boundary of CuAl2 (θ phase)", "The resistance that O adds to conductors' grain boundaries"], "method": "Landauer transmission at zero bias between two semi-infinite perfect crystals, from plane-wave PAW DFT in our DFT code, in r²SCAN, PBEsol and LAK (the meta-GGA of Lebeda, Aschebrock and Kümmel), all on one structure. The junction's potential comes from a slab of 82 atoms, with about 15 Å or more of each crystal, k-points that span 38 Å or more, a Gaussian smearing of 0.1 eV and no search for lower electronic states. The program then solved that slab again with Fermi–Dirac occupations at 300 K, on k-points that it chose for an error of 1% in the resistance (484 inequivalent ones in r²SCAN, where the table of runs counts the first run's). Each crystal's potential comes from a bulk run of its own. The plane waves fade out smoothly around 540 eV in r²SCAN, 510 eV in PBEsol and 570 eV in LAK. The conductance per area, G, is averaged over the electrons' energies at 300 K, with the atoms at rest, and is summed over 1,775 inequivalent k-points in r²SCAN, which the program refined. With G₁ and G₂ the perfect crystals' ballistic conductances, the specific resistance is 1/G − (1/G₁ + 1/G₂)/2, a formula that takes the arriving electrons' directions to be randomised. 1 fΩ m² is 10⁻¹⁵ Ω m². Those sizes and methods are of the cell with 4.34 guests per nm². The clean boundary has the same cutoffs, in its own repeat.", "structure_found_by": "The clean boundary is flat, ordered and at 0 K. 2,770 trials on interatomic potentials, ranked by the learned potential PET-MAD, proposed its forms, at the crystal's own composition. r²SCAN relaxed the best in a periodic bicrystal, whose boundaries are about 13 Å apart, and this is the lowest that ended soundly, or the simplest that ties with it. It was then set between two perfect crystals at r²SCAN's lattice, which were held at the offset of that bicrystal's grains, and r²SCAN relaxed the 21 Å between them again, in a slab with about 7 Å or more of each. At 1.08 guests per nm², a learned potential proposed the guest's sites, r²SCAN relaxed 8 of them, and the lowest sound one was taken. Each denser cell starts from that site in a smaller repeat, with no new search, so it needn't be the lowest form at its coverage, and whether it would form wasn't calculated. Every cell was relaxed as a bicrystal with guests at one of its two boundaries, whose grains could part and slide, and then between perfect crystals as the clean one was. The guests are an ordered array, and not a random one. The dilute guest had no moment over 0.1 μB, so no cell has spin.", "tests": "On 15 ordered grain boundaries in 11 conductors, 25 Å of each crystal in the slab changed the resistance by at most 0.5%. Relaxing a region about 10 Å thicker around each of those boundaries changed its resistance by at most 2%. As a second code, SIESTA with TBtrans repeated 200 of our smaller ordered boundaries in PBEsol, on the same structures and by the same formula. Of those, 95 had a guest, and 183 were drawn at random. It gave no result on 2 more. Our DFT code's whole resistance differed from SIESTA's by a median 1.3%, and by at most 20%. In seven null tests, in which the guest was the host's own atom in a shaken supercell, the resistance came within 1.5% of the clean boundary's, and our margin for a real change is twice that. Without the refined run, what the guests add in the main method moved by a median 0.2% of the clean boundary's resistance, and by at most 3%, in 51 cells of 19 cases. A null test at copper's coherent twin was then 3.6% off, so without that run the margin is 7% at a boundary that reflects under a tenth.", "lab_check": "We found no usable measurement of what a known amount of an impurity adds to a boundary's resistance. On elemental metals' clean boundaries this method missed its lab check, as in earlier studies, since real polycrystals resisted up to several times as much.", "the_dilute_site": {"about": "In r²SCAN, PBEsol and RPBE, on r²SCAN's structures, scaled to each method's lattice, at a fixed length and at 0 K. A negative energy favours the boundary over the guest's lowest such site in the bulk. In 20 tests, twice the area moved such an energy by about 0.04 eV on average (3 to 6% of the mean size), and by 0.2 eV at most. The lab check above isn't of these energies.", "sort": "an added atom", "distance_from_the_boundary's_plane_A": 0.01, "segregation_energy_eV": {"r²SCAN": -0.54, "PBEsol": -0.51, "RPBE": -0.51}}, "by_coverage": [{"guests_per_nm2": 1.08, "guests'_spacing_along_their_rows_and_between_those_A": [9.8, 9.5], "results": {"r²SCAN": {"specific_resistance_fOhm_m2": 0.735, "conductance_per_fOhm_m2": 0.5685, "perfect_crystal's_ballistic_conductance_per_fOhm_m2": 0.977, "percent_of_channels_reflected": 41.8, "program's_estimate_of_the_k_sum's_error_in_the_conductance_percent": 0.7}, "PBEsol": {"specific_resistance_fOhm_m2": 0.69, "conductance_per_fOhm_m2": 0.5956, "perfect_crystal's_ballistic_conductance_per_fOhm_m2": 1.01, "percent_of_channels_reflected": 41.1, "program's_estimate_of_the_k_sum's_error_in_the_conductance_percent": 0.7}, "LAK": {"specific_resistance_fOhm_m2": 0.749, "conductance_per_fOhm_m2": 0.5575, "perfect_crystal's_ballistic_conductance_per_fOhm_m2": 0.957, "percent_of_channels_reflected": 41.8, "program's_estimate_of_the_k_sum's_error_in_the_conductance_percent": 0.8}}, "clean_boundary's_specific_resistance_fOhm_m2": {"r²SCAN": 0.67, "PBEsol": 0.639, "LAK": 0.678}, "added_resistance_fOhm_m2": {"r²SCAN": 0.066, "PBEsol": 0.051, "LAK": 0.071}, "added_as_percent_of_the_clean": {"r²SCAN": 10, "PBEsol": 8, "LAK": 10}, "agreement": "All 3 methods with a value have it raise the resistance, by 8% to 10%.", "in_r²SCAN": {"guest's_neighbours_within_1.25_times_its_shortest_bonds_A": {"Al": [1.84, 1.92, 1.92, 2.02]}, "widening_over_the_clean_boundary_A": 0.01, "grains'_slide_from_the_start_A": 0.0, "largest_change_in_a_distance_under_3.5_A_from_the_start_A": 0.04, "guest's_Bader_charge_e": "left out, as the program doubted its basins"}}, {"guests_per_nm2": 4.34, "guests'_spacing_along_their_rows_and_between_those_A": [4.9, 4.7], "results": {"r²SCAN": {"specific_resistance_fOhm_m2": 1.0, "conductance_per_fOhm_m2": 0.4935, "perfect_crystal's_ballistic_conductance_per_fOhm_m2": 0.976, "percent_of_channels_reflected": 49.5, "program's_estimate_of_the_k_sum's_error_in_the_conductance_percent": 0.7}, "PBEsol": {"specific_resistance_fOhm_m2": 0.91, "conductance_per_fOhm_m2": 0.5264, "perfect_crystal's_ballistic_conductance_per_fOhm_m2": 1.01, "percent_of_channels_reflected": 47.9, "program's_estimate_of_the_k_sum's_error_in_the_conductance_percent": 0.7}, "LAK": {"specific_resistance_fOhm_m2": 1.03, "conductance_per_fOhm_m2": 0.4812, "perfect_crystal's_ballistic_conductance_per_fOhm_m2": 0.957, "percent_of_channels_reflected": 49.7, "program's_estimate_of_the_k_sum's_error_in_the_conductance_percent": 0.7}}, "clean_boundary's_specific_resistance_fOhm_m2": {"r²SCAN": 0.67, "PBEsol": 0.639, "LAK": 0.678}, "added_resistance_fOhm_m2": {"r²SCAN": 0.333, "PBEsol": 0.271, "LAK": 0.355}, "added_as_percent_of_the_clean": {"r²SCAN": 50, "PBEsol": 42, "LAK": 52}, "agreement": "All 3 methods with a value have it raise the resistance, by 42% to 52%.", "in_r²SCAN": {"guest's_neighbours_within_1.25_times_its_shortest_bonds_A": {"Al": [1.81, 1.96, 1.96, 1.96]}, "widening_over_the_clean_boundary_A": 0.02, "grains'_slide_from_the_start_A": 0.01, "largest_change_in_a_distance_under_3.5_A_from_the_start_A": 0.18, "guest's_Bader_charge_e": "left out, as the program doubted its basins"}}], "the_boundary": {"about": "In r²SCAN, for the clean boundary in the periodic bicrystal. A bond joins unlike atoms within 3.2 Å. An atom is disturbed if its neighbours lie, as a root mean square, over a tenth of the shortest bond from their places in either grain. So small an energy is sensitive to the k-points. ", "lattice_constants_A": [6.001, 6.001, 4.8], "energy_J_m2": 0.232, "excess_volume_A3_per_A2": 0.16, "repeat's_area_A2": 23.1, "the_boundary's_plane_is": "a mirror", "disturbed_atoms_per_nm2": 13.0, "net_bonds_missing_per_nm2": 0.0, "shortest_distances_A": {"bicrystal": {"Al–Al": 2.66, "Al–Cu": 2.4, "Cu–Cu": 2.41}, "bulk": {"Al–Al": 2.7, "Al–Cu": 2.56, "Cu–Cu": 2.4}}}, "structure_at_4.34_guests_per_nm2": {"guest's_place_among_the_atoms_between_counted_from_0": 18, "repeat_in_the_plane_A": [[3.0007, 3.8423, 0.0], [-3.0007, 3.8423, 0.0]], "lower_crystal": {"fills_the_heights_below_A": 2.897, "vectors_A": [[3.0007, 3.8423, 0.0], [-3.0007, 3.8423, 0.0], [0.0, 2.9978, 3.7484]], "atoms_A": [["Cu", 3.007, 5.435, 3.834], ["Cu", 3.007, 6.934, 5.708], ["Al", 6.964, 3.94, 3.494], ["Al", 2.052, 4.588, 6.048], ["Al", 3.963, 3.089, 4.174], ["Al", 5.052, 5.439, 5.368]]}, "atoms_between_A": [["Al", 0.965, 3.936, 3.484], ["Cu", 0.011, 1.591, 3.829], ["Al", -2.036, 3.09, 4.183], ["Al", -0.94, 5.431, 5.37], ["Cu", 0.022, 3.085, 5.703], ["Al", 2.069, 4.578, 6.041], ["Al", -2.02, 3.077, 7.235], ["Cu", 0.028, 4.579, 7.575], ["Al", 0.991, 2.234, 7.907], ["Al", 2.072, 4.568, 9.098], ["Cu", 0.021, 6.06, 9.469], ["Al", -0.95, 3.732, 9.762], ["Al", 0.909, 2.244, 10.89], ["Cu", 0.044, 7.6, 11.329], ["Al", 1.063, 5.265, 11.661], ["Al", -1.244, 3.583, 13.281], ["Al", 2.083, 2.727, 13.281], ["Cu", -0.002, 1.494, 13.281], ["O", 0.041, 4.861, 13.281], ["Al", 1.064, 5.265, 14.901], ["Cu", 0.044, 7.599, 15.233], ["Al", 0.909, 2.244, 15.673], ["Al", -0.951, 3.731, 16.801], ["Cu", 0.021, 6.059, 17.093], ["Al", 2.072, 4.568, 17.464], ["Al", 0.991, 2.234, 18.655], ["Cu", 0.028, 4.578, 18.987], ["Al", -2.02, 3.076, 19.327], ["Al", 2.069, 4.577, 20.521], ["Cu", 0.022, 3.084, 20.859], ["Al", -0.941, 5.429, 21.192], ["Al", -2.037, 3.088, 22.379], ["Cu", 0.01, 1.59, 22.733], ["Al", 0.965, 3.935, 23.078]], "upper_crystal": {"fills_the_heights_above_A": 23.665, "vectors_A": [[-3.0007, -3.8423, 0.0], [3.0007, -3.8423, 0.0], [0.0, -2.9978, 3.7484]], "atoms_A": [["Cu", 6.007, 3.09, 20.854], ["Cu", 6.007, 1.592, 22.728], ["Al", 2.051, 4.586, 20.514], ["Al", 6.963, 3.938, 23.068], ["Al", 5.052, 5.437, 21.194], ["Al", 3.962, 3.087, 22.388]]}}, "run_times": ["r²SCAN relaxation between two leads, in our DFT code, 3 runs (57 to 229 atoms): 10 to 21 s each on one H200.", "r²SCAN relaxation of a bicrystal and its third vector, in our DFT code, 2 runs (168 to 169 atoms): 12 to 14 s each on one H200.", "r²SCAN transmission in our DFT code, 3 runs (81 to 325 atoms): 103 to 1,919 s each on one H200.", "PBEsol transmission in our DFT code, 3 runs (81 to 325 atoms): 88 to 1,495 s each on one H200.", "LAK transmission in our DFT code, 3 runs (81 to 325 atoms): 133 to 2,562 s each on one H200.", "r²SCAN relaxation of a bicrystal and its third vector, in our DFT code, 2 runs (42 to 43 atoms): 22 to 50 s each on 16 vCPUs (AMD EPYC)."]}